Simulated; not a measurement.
{"formula": "Cs2CrH4F10", "space_group": "P2_1/c", "property": "surface energy and band edges", "of": {"face": "(0 0 1)", "termination": "half a plane of F, with H at 0.50 Å, half a plane of F at 1.27 Å and Cs at 1.44 Å beneath it as cut"}, "method": {"name": "r²SCAN+U (U = 1 eV on Cr) on a slab", "program": "dft", "known_error": "Magnets with a gap are untested, and on ten faces of other crystals ionisation energies were on average 0.8 eV too low in r²SCAN and 0.4 eV off in HSE06, and up to 1.7 and 1.1 too low. No slab in those tests had a U."}, "notes": ["The slab was started in the crystal's magnetic order, and no other was tried at the face.", "The band edges are the crystal's own, and leave out the face's states in the gap.", "The moments are sizes, for each element's outermost atoms, however deep those lie. Each is within a sphere whose radius is about 0.4 of its atom's shortest bond, so a change in that bond at the face changes the value by that alone.", "The cut isn't flat, but goes round some atoms.", "The cut breaks 22.6 Cs–F (3.12 to 3.40 Å) bonds per nm², for the two new faces together.", "In the slab's middle, the orbitals that have a U started from the crystal's own filling. Near its faces they went on from a thinner slab's, which had started from that too. The free atoms were slightly shaken. The outer ions' other fillings weren't searched, and one may lie lower.", "The slab is bare and stoichiometric. A learned potential (PET-OMat) chose its cut and starting positions, from which r²SCAN+U relaxed it, with its middle held. A reconstruction may have been missed.", "The remaining notes are on the crystal's structure and ground state.", "In our tests on five chlorides and bromides, the gap in r²SCAN with a U was up to 1.5 eV too narrow. We have tested no fluoride, whose gap may be several eV too narrow.", "r²SCAN+U can choose the wrong magnetic order, or give one to a crystal that really has none."], "caution": "Some of these results are doubtful; see the notes after them.", "values": {"surface_energy_J_per_m2": 0.17, "ionisation_energy_eV": 8.17, "electron_affinity_eV": 6.85, "gap_at_face_eV": 0.99, "filled_surface_states_above_valence_top_eV": 0.33, "tensile_surface_stress_averaged_over_directions_N_per_m": 0.2, "outer_atoms_move_out_from_slab_middle_A": {"F": 0.13}, "moment_within_spheres_of_topmost_atoms_μB": {"Cr": 1.61}, "their_moment_within_spheres_in_the_crystal_μB": {"Cr": 1.62}}, "structure": {"cell": {"a": 7.648, "b": 6.957, "c": 10.368, "beta": 115.69}, "sites": [["Cs", "4e", 0.3632, 0.2193, 0.8347], ["Cr", "2a", 0, 0, 0], ["H", "4e", 0.1755, 0.6, 1.0022], ["H", "4e", 0.2221, 0.6996, 0.7661], ["F", "4e", 0.02, 0.7446, 0.4454], ["F", "4e", 0.047, 0.5876, 0.6834], ["F", "4e", 0.2564, 0.0314, 0.0605], ["F", "4e", 0.2779, 0.5072, 0.0378], ["F", "4e", 0.3436, 0.7335, 0.3195]], "relaxed_in": "r²SCAN+U (U = 1 eV on Cr)", "starting_structure": "a calculated one from the Materials Project", "slab": {"atoms": 102, "thickness_A": 28.0, "surface_cell": {"a": 6.96, "b": 7.65, "gamma": 90.0}}}, "ground_state": {"method": "r²SCAN+U", "program": "dft", "energy_above_hull_meV_per_atom": 0, "magnetic_order": "ferromagnetic", "kind_of_order_is_decided_in_this_method": false}, "notes_on_the_results": {"notes": ["Relaxing moves F atoms by up to 1.6 Å, so the values are of a face that has rearranged, and may no longer end as it was cut.", "A calculation of the band edges in HSE06 failed.", "Another cut of this face, which the learned potential puts about as low or lower, wasn't calculated to the end or failed a check.", "The remaining notes are on the crystal's structure and ground state.", "The magnetic order is undecided, since the lowest states are too close to rank with confidence."]}, "run_times": {"this_property": ["The learned potential PET-OMat, first guess at the structure, which DFT may not use (34 atoms): 10 s on 4 vCPUs (AMD EPYC).", "The learned potential PET-OMat, screening and relaxations of candidate slabs, 4 runs: from 2.4 min (at most 96 atoms, 1 face) to 18 min (at most 200 atoms, 9 faces) on 16 vCPUs (AMD EPYC), summing to 32 min.", "r²SCAN+U relaxation in a fixed cell, 16 runs (spin-polarised): from 58 s (34 atoms, 3×3×3 k-mesh, 6 steps) to 6.2 min (102 atoms, 12 k-points, cell with vacuum, 7 steps) on 16 vCPUs (AMD EPYC), summing to 54 min.", "r²SCAN+U single point, 22 runs (spin-polarised): from 12 s (34 atoms, 3×3×3 k-mesh) to 4.4 min (102 atoms, 12 k-points, cell with vacuum) on 16 vCPUs (AMD EPYC), summing to 30 min.", "r²SCAN+U single point with band energies, 6 runs (spin-polarised): from 14 s (34 atoms, 18 k-points, bands at 1 k-point) to 6.9 min (102 atoms, 12 k-points, bands at 17 k-points, cell with vacuum) on 16 vCPUs (AMD EPYC), summing to 26 min.", "HSE06 single point with band energies (34 atoms, 18 k-points, bands at 2 k-points, spin-polarised): 81 s on 16 vCPUs (AMD EPYC).", "HSE06 single point (68 atoms, 2 k-points, spin-polarised, cell with vacuum): 74 min on 16 vCPUs (AMD EPYC).", "HSE06 single point, with its SCF unconverged, 2 runs (68 atoms, 6 k-points, spin-polarised, cell with vacuum): 11 to 17 min each on 32 vCPUs (AMD EPYC).", "HSE06 single point, unfinished, 3 runs (68 atoms, spin-polarised, cell with vacuum): from 6.0 h (6 k-points) to 7.9 h (9 k-points) on 16 vCPUs (AMD EPYC), summing to 20 h.", "Together these used 394 vCPU-hours.", "These runs were for 6 cuts of its faces together."]}}